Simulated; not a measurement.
{"property": "core-level binding energies and their shifts (XPS)", "surface": "bare α-Al₂O₃(1-102)", "species": "HfCl4 (hafnium tetrachloride), adsorbed whole. Its Hf is bonded to 2 O of the surface; 3 of its Cl are each bonded to 1 Al of the surface.", "structure_from": "r²SCAN+rVV10 in our DFT code relaxed it, after a search with a learned potential. It's the lowest structure found in which the adsorbate stays whole, and its reactions, which may lead lower, weren't searched for. In that functional it lies at -3.63 eV from the clean slab and the free adsorbate.", "series": ["Core levels after adsorption of the compounds MCl4 on bare α-Al₂O₃(1-102), changing the central atom M", "Core levels after adsorption of HfCl4 on bare Al₂O₃, changing its form and face", "Core levels after adsorption of HfCl4 on α-Al₂O₃(1-102), changing how the surface is ended"], "slab": "The slab was cut from the bulk crystal, with 3 layers of five planes, of which the lowest is held. Its back is bare and relaxed. Here its cell has 90 O, 60 Al, Hf and 4 Cl in all, on 1.22 nm², which makes 0.82 of the added species per nm².", "definition": "A binding energy is the energy that takes one electron out of that atom's core shell, with the other electrons relaxed and the nuclei held, as in the main line of an X-ray photoelectron spectrum (XPS). It counts from the clean face's vacuum level, with the substrate's own lines held where they are on the clean face, as spectra are aligned in practice. A measured spectrum counts from the sample's Fermi level, and so lies several eV lower, so it's the distances between the lines here, the substrate's included, that compare with one. A shift is this line less the other, so that a positive one is a higher binding energy. Its initial-state part is the change in the depth of the shell's Kohn–Sham level without a hole, and its final-state part is the rest, which is negative where the hole is better screened. Satellites, multiplets and vibrations are left out.", "method": "Plane-wave PAW DFT in VASP 6.6.1, in r²SCAN, HSE06 and PBEsol, all on that one structure, with a cutoff of 450 eV, real-space projectors, Gaussian smearing of 0.05 eV, the Γ point, and the Coulomb kernel cut off across the vacuum. The PAW files are O, Al_GW, Hf_sv_GW and Cl_GW. Each energy is the difference of two self-consistent total energies, with and without the hole (ΔSCF). The hole is spherical and has no spin, and the rest of the core is frozen. The runs have no spin. The electron leaves the slab. Our own classical correction turns the thin slab, with a hole in every cell, into a thick solid with one hole. It treats the hole as a charge in a layered dielectric (after Komsa and Pasquarello, Phys. Rev. Lett. 110, 095505, 2013), whose permittivity is the slab's own answer to a field in r²SCAN. With a hole the bands' fillings are held, with few or no empty bands, so VASP's warnings of too few bands and of their order are expected. The energy is minimised until a step gains under 3 meV, or for at most 16 steps (twice, if those still gain over 30), in PBEsol from the ground state's orbitals, and then in each other functional from the last one's. That aims at the state which grows out of the ground state, though where the hole pulls an empty level down, electrons can drift into it. Charges are Bader's, from critic2, and count the hole's own. They're only a rough guide to a shift, since a hole makes its atom's basin swell, and the border between two atoms of one element moves easily. So a species' gain of Bader electrons overstates what the hole draws from the slab, most of all where its atom is bonded to the surface. A bond here is a distance within about 0.4 Å of the sum of two covalent radii.", "scale": "The calculation gives only differences, so each functional is made to match one measured line of each element, which no shift depends on: Hf 4f7/2 at 14.2 eV from the Fermi level in hafnium (as given by the X-Ray Data Booklet), with HSE06 made to match r²SCAN on HfCl4 gas instead; Cl 2p3/2 at 207.39 eV in HCl gas (as given by Beach, 1985); Al 2p3/2 at 72.7 eV from the Fermi level in aluminium (as given by Preobrajenski et al., 2021), with HSE06 made to match r²SCAN on AlCl3 gas instead; O 1s at 539.9 eV in H2O gas (as given by Ozaki et al., 2016). ", "known_errors": "Our lab check was on OH, water and small molecules on oxides, half of them on TiO₂. r²SCAN missed 14 measured shifts between two lines of one element in one sample by 0.30 eV on average, or 11% of their mean size (HSE06 by 0.31 eV and PBEsol by 0.29 eV), and by 1.1 at most, and had the right sign in 14 of the 14 of 0.2 eV or more. It missed 4 distances between lines of unlike elements by 0.34 eV on average, or 0.16% (HSE06 by 0.26 eV and PBEsol by 0.53 eV), and by 0.5 at most. That met our own marks. It had no case like this one, with such a species on this sort of substrate, so these values' errors may be larger. A transition metal's own line in a compound is less sure: r²SCAN missed 6 measured shifts of Ti, Cr, Fe and Co between gases by 0.45 eV on average, or 18% (HSE06 by 0.30 eV). The scale of Hf and Al is set in a metallic crystal, and carries over to other materials less well. On such scales r²SCAN's binding energies of gases were off from measurements by -0.1 to +0.1 eV for Sn, -1.2 to -0.3 eV for Ti, -1.1 to -0.3 eV for Cr, +0.3 to +0.4 eV for Fe and +0.2 to +0.9 eV for Co (at most 0.3%), and no other element was tested. A distance between such a line and another element's has that error too, and shifts between like compounds should be surer. On the molecules by which we chose the PAW files, r²SCAN's shifts differed on average from those of all-electron PySCF, whose whole core relaxes, by 0.04 eV for Hf (2%; 3 molecules; 0.25 eV in the final-state part alone), 0.09 eV for Cl (3%; 7 molecules; 0.03 eV in the final-state part alone), 0.15 eV for Al (6%; 6 molecules; 0.09 eV in the final-state part alone) and 0.03 eV for O (2%; 8 molecules; 0.05 eV in the final-state part alone). In tests on a few insulators and semiconductors, a line moved by 0.03 eV on average and 0.16 at most with the holes twice as far apart, at the same coverage (21 holes, in PBEsol); by 0.03 eV on average and 0.10 at most with a thicker slab (9 holes, in PBEsol); by 0.01 eV on average and 0.08 at most with a finer k-mesh (15 holes, in PBEsol); by 0.03 eV on average and 0.13 at most with a cutoff of 600 eV and exact projectors (9 holes, in r²SCAN). Between our thin slabs of one compound, the distance of the substrate's own lines from each other varies by up to about 0.4 eV (0.7 in SrTiO₃). No shift of a surface species from a free molecule was checked against measurements, and such a one also has the error of the face's vacuum level. The lines are for this coverage, and include the field of the species in the other cells. In three PBEsol tests outside metals, a quarter of the coverage moved a line by 0.14 to 0.37 eV, or 14 to 27% of the species' change to the vacuum level. A line also depends on its structure: bonds 0.02 Å shorter moved one molecule's Hf 4f by 0.22 eV.", "substrate": {"about": "Its own lines are of a hole on one atom near the clean slab's middle, which is only 4 Å under its outermost atoms, moved by their initial-state shifts to the mean of that element's atoms there.", "binding_energy_eV": {"Al 2p3/2": {"r²SCAN": 79.17, "HSE06": 79.05, "PBEsol": 78.95}, "O 1s": {"r²SCAN": 536.02, "HSE06": 535.91, "PBEsol": 536.13}}, "standard_deviation_of_those_atoms'_levels_in_r²SCAN_eV": {"Al": 0.0, "O": 0.06}, "electronic_permittivity_in_the_slab's_middle_in_r²SCAN": 3.1, "change_of_the_vacuum_level_from_the_clean_face's_in_r²SCAN_eV": 1.0}, "lines": [{"line": "Hf 4f7/2", "atom": "Hf1", "which_is": "Hf in HfCl4, bonded to 4 Cl, and to 2 O of the surface", "atoms_like_it_with_itself": 1, "bond_lengths_ang": {"Cl": [2.35, 2.46, 2.49, 2.56], "surface O": [2.1, 2.11]}, "height_over_the_clean_face's_outermost_heavy_atom_ang": 1.8, "binding_energy_eV": {"r²SCAN": 22.39, "HSE06": 22.37, "PBEsol": 21.97}, "shifts": [{"from": "free HfCl4's Hf bonded to 4 Cl", "eV": {"r²SCAN": -1.88, "HSE06": -1.9, "PBEsol": -1.91}, "initial-state_part_in_r²SCAN_eV": -0.79, "final-state_part_in_r²SCAN_eV": -1.09}], "in_r²SCAN": {"bader_charge_without_and_with_the_hole_e": [2.47, 2.48], "species'_gain_of_bader_electrons_with_the_hole": 0.37, "correction_for_the_hole's_images_already_included_eV": 2.93}}, {"line": "Cl 2p3/2", "atom": "Cl2", "which_is": "Cl in HfCl4, bonded to Hf, and to Al of the surface", "atoms_like_it_with_itself": 3, "bond_lengths_ang": {"Hf": [2.46], "surface Al": [2.35]}, "height_over_the_clean_face's_outermost_heavy_atom_ang": 2.0, "binding_energy_eV": {"r²SCAN": 204.37, "HSE06": 204.35, "PBEsol": 204.39}, "shifts": [{"from": "free HfCl4's Cl bonded to Hf", "eV": {"r²SCAN": -1.76, "HSE06": -1.8, "PBEsol": -1.75}, "initial-state_part_in_r²SCAN_eV": -0.81, "final-state_part_in_r²SCAN_eV": -0.95}], "in_r²SCAN": {"bader_charge_without_and_with_the_hole_e": [-0.7, 0.02], "species'_gain_of_bader_electrons_with_the_hole": 0.18, "range_of_the_like_atoms'_initial-state_shifts_from_this_one_eV": [-0.17, 0.08], "correction_for_the_hole's_images_already_included_eV": 2.92}}, {"line": "Cl 2p3/2", "atom": "Cl3", "which_is": "Cl in HfCl4, bonded to Hf", "atoms_like_it_with_itself": 1, "bond_lengths_ang": {"Hf": [2.35]}, "height_over_the_clean_face's_outermost_heavy_atom_ang": 4.1, "binding_energy_eV": {"r²SCAN": 203.46, "HSE06": 203.45, "PBEsol": 203.52}, "shifts": [{"from": "free HfCl4's Cl bonded to Hf", "eV": {"r²SCAN": -2.67, "HSE06": -2.7, "PBEsol": -2.62}, "initial-state_part_in_r²SCAN_eV": -1.7, "final-state_part_in_r²SCAN_eV": -0.97}], "in_r²SCAN": {"bader_charge_without_and_with_the_hole_e": [-0.61, 0.1], "species'_gain_of_bader_electrons_with_the_hole": 0.22, "correction_for_the_hole's_images_already_included_eV": 3.13}}, {"line": "Al 2p3/2", "atom": "Al4", "which_is": "surface Al bonded to 5 O, and to Cl of the species", "atoms_like_it_with_itself": 2, "bond_lengths_ang": {"O": [1.78, 1.84, 1.97, 2.02, 2.03], "species Cl": [2.36]}, "height_over_the_clean_face's_outermost_heavy_atom_ang": -0.2, "binding_energy_eV": {"r²SCAN": 79.23, "HSE06": 79.14, "PBEsol": 78.99}, "shifts": [{"from": "the substrate's own line", "eV": {"r²SCAN": 0.06, "HSE06": 0.1, "PBEsol": 0.04}, "initial-state_part_in_r²SCAN_eV": 0.01, "final-state_part_in_r²SCAN_eV": 0.05}], "in_r²SCAN": {"bader_charge_without_and_with_the_hole_e": [2.5, 2.88], "range_of_the_like_atoms'_initial-state_shifts_from_this_one_eV": [0.0, 0.13], "correction_for_the_hole's_images_already_included_eV": 2.7}}, {"line": "Al 2p3/2", "atom": "Al5", "which_is": "surface Al bonded to 5 O, and to Cl of the species", "atoms_like_it_with_itself": 1, "bond_lengths_ang": {"O": [1.83, 1.89, 1.9, 1.93, 1.98], "species Cl": [2.3]}, "height_over_the_clean_face's_outermost_heavy_atom_ang": -0.3, "binding_energy_eV": {"r²SCAN": 79.64, "HSE06": 79.53, "PBEsol": 79.37}, "shifts": [{"from": "the substrate's own line", "eV": {"r²SCAN": 0.46, "HSE06": 0.48, "PBEsol": 0.42}, "initial-state_part_in_r²SCAN_eV": 0.51, "final-state_part_in_r²SCAN_eV": -0.05}], "in_r²SCAN": {"bader_charge_without_and_with_the_hole_e": [2.5, 2.9], "correction_for_the_hole's_images_already_included_eV": 2.73}}, {"line": "O 1s", "atom": "O6", "which_is": "surface O bonded to 3 Al, and to Hf of the species", "atoms_like_it_with_itself": 2, "bond_lengths_ang": {"Al": [1.87, 1.98, 2.27], "species Hf": [2.1]}, "height_over_the_clean_face's_outermost_heavy_atom_ang": 0.2, "binding_energy_eV": {"r²SCAN": 535.7, "HSE06": 535.64, "PBEsol": 535.82}, "shifts": [{"from": "the substrate's own line", "eV": {"r²SCAN": -0.32, "HSE06": -0.26, "PBEsol": -0.31}, "initial-state_part_in_r²SCAN_eV": 0.09, "final-state_part_in_r²SCAN_eV": -0.41}], "in_r²SCAN": {"bader_charge_without_and_with_the_hole_e": [-1.54, -0.91], "range_of_the_like_atoms'_initial-state_shifts_from_this_one_eV": [0.0, 0.32], "correction_for_the_hole's_images_already_included_eV": 2.78}}], "agreement_of_the_functionals": {"shifts_whose_sign_they_agree_on": 5, "shifts_whose_sign_they_disagree_on": 0, "other_shifts_within_0.1_eV_of_zero_in_one_or_more": 1, "their_mean_span": "0.05 eV, or 5% of the shifts' mean size"}, "clean_face's_top_atoms'_binding_energies_in_r²SCAN_eV": ["O bonded to 3 Al, 0.0 Å deep: 535.25", "Al bonded to 5 O, 0.4 Å deep: 79.54", "O bonded to 4 Al, 0.9 Å deep: 536.36", "Al bonded to 6 O, 1.7 Å deep: 79.37", "O bonded to 4 Al, 2.1 Å deep: 536.14"], "structure": {"about": "In Å, with z along the outward normal. The atoms with lines are numbered, and the rest of the species and the slab's nearest atoms follow.", "cell_ang": [[10.798, 0.0, 0.0], [0.674, 11.272, 0.0], [0.0, 0.0, 24.0]], "atoms": ["Hf1 0.00 0.00 0.00", "Cl2 0.10 -2.45 0.21", "Cl3 -0.06 0.26 2.34", "Al4 2.92 -1.05 -1.98", "Al5 -1.39 1.31 -2.11", "O6 -1.33 -0.57 -1.52", "Cl 2.48 -0.12 0.15", "Cl -1.84 1.77 0.11", "O 4.69 -1.00 -1.79", "O -1.50 3.02 -2.76", "O 2.71 -2.86 -1.77", "Al -0.58 -2.21 -2.02", "O -3.15 0.95 -2.70", "O 0.45 1.25 -1.64", "O -0.94 0.54 -3.81", "O 2.66 0.76 -2.72", "O 3.24 -1.67 -3.87", "O 1.01 -1.26 -2.63", "Al -2.43 -0.70 -3.49", "Al 1.77 -2.91 -3.42", "Al 5.04 -1.82 -3.45", "Al -3.31 2.70 -3.49", "O -1.31 -2.10 -3.84", "O -2.01 -3.28 -1.79", "Al 0.90 0.39 -3.47", "O -3.88 -1.51 -2.68", "Al -0.01 3.84 -3.46", "O 1.06 2.34 -3.87", "O -3.73 3.51 -1.81", "O 0.26 -3.80 -2.70", "Al 4.17 1.55 -3.47", "O 5.29 0.13 -3.91"]}, "run_times": ["the ground state of a slab in VASP, in PBEsol and then r²SCAN and then HSE06, with its answer to a field (155 atoms): 1,839 s on 16 vCPUs (Intel Xeon).", "a core hole of a slab in VASP, in PBEsol and then r²SCAN and then HSE06, 6 runs (155 atoms): 827 to 2,539 s each on 16 vCPUs (AMD EPYC, Intel Xeon)."]}